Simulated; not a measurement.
{"formula": "Y2C3", "space_group": "I-43d", "property": "dilute substitutional solute", "of": {"solute": "Zn"}, "method": {"name": "r²SCAN supercell, relaxed in a fixed cell and corrected for its strain", "program": "dft", "known_error": "In pure non-magnetic metals, plain r²SCAN missed 22 measured heats of solution by 0.13 eV on average and up to 0.5, 32 changes of volume by 0.6 Å³ and up to 3.8, with transition metals' the worst, and 18 bindings with a vacancy by 0.07 eV and up to 0.2, and all three heats at saturation were 0.3 to 0.7 eV too high; no compound was checked."}, "notes": ["One atom of Zn took the place of one of C or Y in a supercell of 80 atoms that repeats every 11.7 Å, and the atoms were relaxed in the fixed cell. Each of two unlike sites was calculated.", "Only the kinds of vacancy beside the solute were calculated, and the host's commonest may be another."], "caution": "Some of these results are doubtful; see the notes after them.", "values": {"replaces": "C", "heat_of_solution_from_its_element_eV": 1.9, "chemical_potential_of_the_replaced_atom_for_that_heat_from_its_element_eV": -0.32, "heat_of_solution_at_saturation_eV": 2.24, "change_of_volume_Å3_per_solute_atom": 12.8, "strongest_binding_with_a_neighbouring_vacancy_eV": 2.63, "that_vacancy_is_of": "C"}, "structure": {"cell": {"a": 8.243}, "sites": [["Y", "16c", 0.0501, 0.0501, 0.0501], ["C", "24d", 0.2944, 0, 0.25]], "relaxed_in": "r²SCAN", "starting_structure": "a calculated one from the Materials Project"}, "ground_state": {"method": "r²SCAN", "program": "dft", "energy_above_hull_meV_per_atom": 70, "magnetic_order": "none"}, "notes_on_the_results": {"notes": ["Its heat of solution on C is 1.90 eV, counted from hcp Zn (space group P6_3/mmc). By these energies the host lies above a mixture of other phases, and so can't grow in equilibrium. The conditions that those would set stand in for its growth, with a chemical potential, counted from the element at 0 K, of −0.32 eV for C. The heat would be 2.63 eV on Y. At saturation the heat on C is 2.24 eV, with chemical potentials, counted from the elements at 0 K, of −0.34 eV for Zn and −0.32 eV for C, in equilibrium with solid Y₃C₄ from the Materials Project, solid Y₄C₇ from the Materials Project and solid YZn₂ (structure by analogy). That heat depends on how stable solid YZn₂ really is, for which only a predicted structure was used. The higher the heat at saturation, the less dissolves. The host lies 70 meV per atom above its competing phases of other formulas, and is taken as level with them for the chemical potentials, which is a convention: setting them by the host and some of those phases could move a heat by many times that much.", "With the Zn on C, relaxing moves the nearest atom, C, by 0.37 Å outwards. The Zn ends 0.18 Å off the site, and as nearest neighbours has 1 C at 1.87 Å. By the cell's stress and the host's bulk modulus, each atom of Zn would swell the crystal by 12.8 Å³, or 91% of a mean atom's volume. For the fixed cell's strain, 0.04 eV has been taken off its energy there. For a large misfit, larger cells changed the heats by up to 0.2 eV in our three tests, and may change them by more. The solute is set against the supercell relaxed without it, which lies 0.09 eV under the undistorted crystal. This state has no moments, and no run started with one on the solute.", "On Y the Zn would change the volume by +1.4 Å³, and has 9 C at 2.15 to 3.20 Å and 1 Y at 3.10 Å.", "Its binding energy with a vacancy of C at 1.33 Å is 2.63 eV, so they attract. There the Zn, which is on C, moves 0.66 Å towards the empty site, which is 50% of the way. That is counted from the solute and the vacancy in cells of their own, with every cell corrected for its strain. Each cell is also set against the host as that relaxes once the cell's defects are undone. Against the undistorted host, the binding of 2.63 eV would be 2.54 eV.", "A vacancy of C at 1.33 Å gains 2.63 eV beside the Zn, and alone takes only 0.36 eV in the growth for which the heat of solution is given. So by these energies the Zn would make its own vacancy, and dissolve more cheaply than the heat of solution says, which is for the lone atom.", "No site between the atoms was calculated. Each cell was relaxed again after the Zn, or a lone vacancy's neighbour, had been pushed 0.3 Å off its place, so that no symmetry could hold it. That gained no more than 0.02 eV. A lower form may still have been missed. Zero-point motion and the entropy of vibrations are left out."]}, "run_times": {"this_property": ["Choice of a supercell: 3 s on 16 vCPUs (AMD EPYC).", "r²SCAN single point (20 atoms, 500 k-points): 27 s on 4 vCPUs (AMD EPYC).", "r²SCAN single point, 2 runs (5×5×5 k-mesh): 2.4 min (79 atoms) and 2.8 min (80 atoms) on 16 vCPUs (AMD EPYC).", "r²SCAN single point, 2 runs (20 atoms, 500 k-points): 39 to 48 s each on 4 vCPUs (Intel Xeon).", "r²SCAN single point, 8 runs (5×5×5 k-mesh): from 74 s to 3.6 min (both of those: 80 atoms) on 16 vCPUs (AMD EPYC), summing to 19 min.", "r²SCAN relaxation in a fixed cell, 11 runs (16 k-points): from 35 s (80 atoms, 8 steps) to 76 s (80 atoms, 9 steps) on 16 vCPUs (AMD EPYC), summing to 10 min.", "r²SCAN relaxation in a fixed cell, 2 runs (16 k-points): 58 s (80 atoms, 6 steps) and 96 s (79 atoms, 11 steps) on 16 vCPUs (AMD EPYC).", "Together these used 9.9 vCPU-hours.", "Its runs, timed or not, include those on the perfect crystal, but not any shared ones behind its elements' energies and its competing phases."]}}